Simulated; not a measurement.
{"formula": "Ti5Zn3", "space_group": "P4/mmm", "property": "orbital make-up of the electronic states", "method": {"name": "r²SCAN, with Löwdin's projections of the states", "program": "our DFT code", "known_error": "In our tests on 61 crystals, our DFT code and VASP agreed within 0.05 eV on a centre and 1 point on a share nine times in ten, but another choice of orbitals often changes a share by 10 to 60% of itself, and typically moves a centre by 0.1 eV, or by 0.3 for an early metal's d and 0.7 for a metal's p."}, "notes": ["Our DFT code projects the states on free atoms' orbitals, made orthogonal by Löwdin's method, and our own script averages over energy, so counts and shares are approximate.", "A shell's centre is the mean energy of the middle 80% of its filled states, over all its element's atoms, and its marks are the means around their 10% and 90% points. Its count includes its share of the bonds, so a formally empty shell has one too.", "In our tests against measurement (in arXiv:1505.05245 and arXiv:2007.11150), r²SCAN put the d states of Zn and Cd 1.6 to 3.2 eV too high.", "Energies are from the Fermi level, and states are counted down to −17 eV. A shell may have gaps between its marks, so its centre is a mean and needn't be a level. Weight in a distant band can pull a mark far out, and the centre too.", "Densities of states are of both spins, and are converged to about 5%, except beside narrow peaks and in dips. Those at the Fermi level are averaged over about 0.1 eV, so beside a steep edge they take in its tail.", "The rest of the states lies in shells that aren't named, such as most elements' outer s, or in no orbital, as between the atoms. Most metals' empty p shells aren't projected on, so their neighbours' counts and shares take in part of that weight.", "The remaining notes are on the crystal's structure and ground state.", "r²SCAN can give a metal moments that are too large, or that the real one lacks, and can choose the wrong order."], "caution": "The crystal's structure or ground state is in some doubt; see the notes after the results.", "values": {"filled_shells": {"Ti 3d": {"electrons_per_atom": 3.1, "centre_eV": -1.45, "lower_mark_eV": -3.6, "upper_mark_eV": -0.4}, "Zn 3d": {"electrons_per_atom": 9.9, "centre_eV": -7.35, "lower_mark_eV": -7.6, "upper_mark_eV": -7.1}}, "states_at_the_fermi_level_per_eV_per_atom": 0.74, "mean_states_per_eV_per_atom_in_ranges_from_the_fermi_level": {"−1.5 to 0 eV": 0.95, "−0.3 to 0 eV": 0.54, "0 to 0.3 eV": 0.88, "0 to 1.5 eV": 1.28}, "shares_at_the_fermi_level_percent": {"Ti 3d": 78, "Zn 3d": 1, "the rest": 21}, "states_at_the_fermi_level_per_eV_per_atom_of_its_element": {"Ti 3d": 0.92, "Zn 3d": 0.016}}, "structure": {"cell": {"a": 2.984, "c": 14.297}, "sites": [["Ti", "1a", 0, 0, 0], ["Ti", "2g", 0, 0, 0.2472], ["Ti", "2h", 0.5, 0.5, 0.3765], ["Zn", "1b", 0, 0, 0.5], ["Zn", "2h", 0.5, 0.5, 0.1232]], "relaxed_in": "r²SCAN", "starting_structure": "a calculated one from the Alexandria database"}, "ground_state": {"method": "r²SCAN", "program": "our DFT code", "energy_above_hull_meV_per_atom": 3, "magnetic_order": "ferromagnetic", "kind_of_order_is_decided_in_this_method": false}, "notes_on_the_results": {"notes": ["Within 1.5 eV of the Fermi level the density of states, per eV and atom and averaged over about 0.1 eV, is highest (2.46) at +1.00 eV. It stays above half of that from +0.78 to +1.38 eV. Within 1.5 eV of the Fermi level it is lowest (0.48) at −0.25 eV.", "The remaining notes are on the crystal's structure and ground state.", "The magnetic order is undecided, since the lowest states are too close to rank with confidence."]}, "run_times": {"this_property": ["Our DFT code, r²SCAN single point with density of states (8 atoms, 432 k-points, 2,420-point k-mesh for the density of states, spin-polarised): 38 s on 16 vCPUs (AMD EPYC)."]}}